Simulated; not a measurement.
{"formula": "C6H8O4Zn", "space_group": "P-1", "property": "spin–orbit splittings at the band edges", "method": {"name": "r²SCAN with spin–orbit coupling", "program": "dft", "known_error": "In our tests on 11 semiconductors with no atom heavier than tellurium, r²SCAN's split-off energies were typically 5% under the measured ones (in Carrier and Wei, arXiv:cond-mat/0403409), while its gaps are usually too narrow, and its spin splittings have had only one test against measurement (Sakano et al., arXiv:1205.3005)."}, "notes": ["The bands, and so the gap, were made self-consistent with spin–orbit coupling, with no atom moved.", "The crystal has an inversion, which with time reversal keeps every level twofold, so no band's spins are split.", "The remaining notes are on the crystal's structure and ground state.", "Another structure of this formula may hold other molecules, as an isomer does, and then isn't a form of the same compound.", "The gap in r²SCAN+rVV10 is typically 20 to 30% too narrow, by our tests."], "values": {"r²SCAN_gap_without_the_coupling_eV": 5.62, "r²SCAN_gap_with_the_coupling_eV": 5.62, "valence_top_at": "Γ", "conduction_bottom_at": "Γ", "valence_spin_splitting_meV": 0, "valence_spin_splitting_coefficient_α_eV_Å": 0, "conduction_spin_splitting_meV": 0, "conduction_spin_splitting_coefficient_α_eV_Å": 0}, "structure": {"cell": {"a": 4.813, "b": 6.594, "c": 11.42, "alpha": 106.17, "beta": 94.13, "gamma": 94.55}, "sites": [["Zn", "2i", 0.2445, 0.2034, 0.0883], ["H", "2i", 0.0859, 0.8032, 0.3346], ["H", "2i", 0.0866, 0.8377, 0.6154], ["H", "2i", 0.1971, 0.4491, 0.5663], ["H", "2i", 0.2551, 1.0009, 0.5372], ["H", "2i", 0.4333, 0.9569, 0.6683], ["H", "2i", 0.4989, 0.3118, 0.5633], ["H", "2i", 0.5087, 0.3539, 0.7851], ["H", "2i", 0.5209, 0.5831, 0.6439], ["C", "2i", 0.0496, 0.1223, 0.827], ["C", "2i", 0.1137, 0.174, 0.7097], ["C", "2i", 0.1933, 0.5639, 0.8187], ["C", "2i", 0.2304, 0.9803, 0.6275], ["C", "2i", 0.3149, 0.3761, 0.7367], ["C", "2i", 0.3867, 0.4334, 0.6206], ["O", "2i", 0.0694, 0.4508, 0.1783], ["O", "2i", 0.1678, 0.0022, 0.1788], ["O", "2i", 0.2219, 0.2008, 0.9199], ["O", "2i", 0.3469, 0.7313, 0.8766]], "relaxed_in": "r²SCAN+rVV10", "starting_structure": "a measured one from the Crystallography Open Database"}, "ground_state": {"method": "r²SCAN+rVV10", "program": "dft", "energy_above_hull_meV_per_atom": 102, "magnetic_order": "none"}, "notes_on_the_results": {"notes": ["Without the coupling, neither edge is a threefold level that lies clear of the other bands, so no split-off energy is given.", "The remaining notes are on the crystal's structure and ground state.", "Another structure of this formula, a measured one (COD 4106603) in space group P2/c, lies 7 meV per atom below the crystal."]}, "run_times": {"this_property": ["r²SCAN single point, 2 runs (38 atoms): 6 s (30 k-points) and 16 s (120 k-points) on 16 vCPUs (AMD EPYC).", "r²SCAN single point with band energies, 2 runs (38 atoms, 30 k-points): 7 s (bands at 7 k-points) and 18 s (bands at 139 k-points) on 16 vCPUs (AMD EPYC).", "r²SCAN+SOC single point with band energies (38 atoms, 30 k-points, with a search for the band edges over many further k-points): 18 s on 16 vCPUs (AMD EPYC).", "Together these used 17 vCPU-minutes."]}}